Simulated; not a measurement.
{"formula": "La2PdPtO6", "space_group": "C2/m", "property": "effective masses", "method": {"name": "r²SCAN without spin–orbit coupling or phonons, as the bare bands' conductivity masses, averaged over each edge's carriers at 300 K", "program": "The DFT code and BoltzTraP2 26.3.1"}, "notes": ["A carrier's mass is the harmonic mean over directions.", "The distance to the next band is the least at one k-point, among the states within 0.1 eV of the edge.", "Spin–orbit coupling on its heavy atoms can change the masses markedly."], "caution": "Some of these results are doubtful; see the notes after them.", "values": {"electron_mass_mₑ": 1.2, "electron_masses_by_direction_mₑ": {"at 5° from c": 0.74, "along b": 1.2, "at 5° from the normal to the bc plane": 3.8}, "electron_density_of_states_mass_mₑ": 1.4, "effective_density_of_conduction_states_at_300_K_per_cm3": 4.2e+19, "conduction_bottom_at": "Γ", "distance_to_the_next_conduction_band_eV": 1.49, "hole_mass_mₑ": 1.7, "hole_masses_by_direction_mₑ": {"at 5° from c": 1.2, "along b": 2.0, "at 5° from the normal to the bc plane": 2.3}, "hole_density_of_states_mass_mₑ": 1.7, "effective_density_of_valence_states_at_300_K_per_cm3": 5.5e+19, "valence_top_at": "Γ", "distance_to_the_next_valence_band_eV": 0.48}, "structure": {"cell": {"a": 10.638, "b": 5.369, "c": 5.138, "beta": 112.42}, "sites": [["La", "4i", 0.2344, 0, 0.7194], ["Pd", "2a", 0, 0, 0], ["Pt", "2d", 0, 0.5, 0.5], ["O", "4i", 0.3048, 0, 0.2145], ["O", "8j", 0.0805, 0.2487, 0.3144]], "relaxed_in": "r²SCAN", "starting_structure": "a calculated one from the Alexandria database"}, "ground_state": {"method": "r²SCAN", "program": "dft", "energy_above_hull_meV_per_atom": 58, "magnetic_order": "none"}, "notes_on_the_results": {"notes": ["The gap of these bands, 0.97 eV, is well under HSE06's with spin–orbit coupling, 2.36, so their edges may be other states than the real ones, or have other shapes.", "The remaining notes are on the crystal's structure and ground state.", "In our tests on compounds of Rh, Ir, Pd, Pt or Au with oxygen or a halogen, so narrow a gap in r²SCAN was typically 45 to 65% narrower than HSE06's, which may itself be too wide."], "on_the_method": {"known_error": "These bands' gap is far from HSE06's, which our tests don't cover, and a light band's mass can then be off by a factor of two or more."}}, "run_times": {"this_property": ["r²SCAN single point with band energies, 5 runs (10 atoms, 180 k-points): from 8 s (bands at 121 k-points) to 14 s (bands at 242 k-points) on 16 vCPUs (AMD EPYC), summing to 58 s.", "BoltzTraP2, band interpolation and Boltzmann transport (10 atoms, 2 bands, 601 irreducible k-points): 7 s on 4 vCPUs (AMD EPYC).", "Together these used 16 vCPU-minutes."]}}